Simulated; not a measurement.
{"formula": "YBi2ScO6", "space_group": "R3", "property": "spin–orbit splittings at the band edges", "method": {"name": "r²SCAN with spin–orbit coupling", "program": "dft", "known_error": "In our tests on 11 semiconductors with no atom heavier than tellurium, r²SCAN's split-off energies were typically 5% under the measured ones (in Carrier and Wei, arXiv:cond-mat/0403409), while its gaps are usually too narrow, and its spin splittings have had only one test against measurement (Sakano et al., arXiv:1205.3005)."}, "notes": ["The bands, and so the gap, were made self-consistent with spin–orbit coupling, with no atom moved.", "Coordinates of k are in the reciprocal axes of the conventional cell.", "The remaining notes are on the crystal's structure and ground state.", "With spin–orbit coupling a gap in r²SCAN is usually too narrow, so it needn't be nearer the real one than the gap without."], "structure": {"cell": {"a": 5.905, "c": 14.752}, "sites": [["Y", "3a", 0, 0, 0], ["Bi", "3a", 0, 0, 0.2152], ["Bi", "3a", 0, 0, 0.7145], ["Sc", "3a", 0, 0, 0.5038], ["O", "9b", 0.0225, 0.4264, 0.7781], ["O", "9b", 0.0486, 0.7603, 0.6078]], "relaxed_in": "r²SCAN", "starting_structure": "a calculated one from the Alexandria database"}, "values": {"r²SCAN_gap_without_the_coupling_eV": 3.55, "r²SCAN_gap_with_the_coupling_eV": 3.08, "valence_top_at": "zone-boundary point k = (0, 0, 1.5)", "conduction_bottom_at": "near k = (0.14, 0.42, 1.03)", "valence_spin_splitting_meV": 0, "valence_spin_splitting_coefficient_α_eV_Å": "under 0.05", "conduction_spin_splitting_meV": 310, "conduction_spin_splitting_coefficient_α_eV_Å": 1.1}, "ground_state": {"method": "r²SCAN", "program": "dft", "energy_above_hull_meV_per_atom": 65, "magnetic_order": "none"}, "notes_on_the_results": {"notes": ["Without the coupling, the conduction edge at the zone-boundary point k = (0, 0.5, 1) has three levels within 1.19 eV. With it, the second pair of levels there lies 726 meV higher than the first, and the third 1.79 eV higher. The closest fit to one threefold level has a split-off energy of 1.19 eV, with the reverse of the coupling's sign in p orbitals. That doesn't count as a value, since levels so far apart may be unrelated, and fit by chance.", "Without the coupling, the valence edge isn't a threefold level that lies clear of the other bands, so it gets no split-off energy.", "Spins at the valence edge: the band's two branches lie within 1 meV of each other. Near the zone-boundary point k = (0, 0, 1.5) they have no splitting that is linear in k, or one with a coefficient under 0.05 eV Å. The fit gives about 0.036, which is too small to be resolved here.", "Spins at the conduction edge: the band's two branches lie 309 meV apart. The edge lies 0.146 Å⁻¹ from the zone-boundary point k = (0, 0.5, 1), where time reversal makes them meet, and 82 meV lower than the band there. Near that point they part by 2αk, with a linear coefficient α of 1.11 eV Å roughly along [3 −1 0], 0.20 roughly along [1 2 2], and next to nothing at right angles to both. The spins keep mostly to one axis, roughly along [1 1 −3]. Their component along it makes up 97% of their squared length, with each direction of k weighted by its splitting squared. Rashba's pattern makes up 65% of the spins' squared length, with the same weights.", "The remaining notes are on the crystal's structure and ground state.", "Without spin–orbit coupling, a wide gap in r²SCAN of an oxide of Bi is typically within about 10% of the measured edge of absorption."]}, "run_times": {"this_property": ["r²SCAN+SOC single point with band energies (10 atoms, 4×4×4 k-mesh, with a search for the band edges over many further k-points): 29 s on 16 vCPUs (AMD EPYC)."]}}